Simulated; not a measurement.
{"formula": "Zr2Co3Zn", "space_group": "R-3m", "property": "magnetic ordering temperature, exchange couplings and magnons", "method": {"name": "r²SCAN linear response, with a classical Monte Carlo", "program": "The DFT code and UppASD 6.0.2"}, "notes": ["The spins are turned slightly, with all the electrons free to relax, and the energy is mapped on E = −Σ J e·e over pairs of unit vectors, so a positive J favours parallel spins.", "The model leaves out anisotropy, which can hold a collinear order against a small gain.", "The Curie–Weiss temperature is much rougher than an ordering temperature, and can have the wrong sign where couplings compete.", "A coupling's neighbours are the number of such pairs that an atom of its first site has, on average.", "The remaining notes are on the crystal's structure and ground state.", "r²SCAN puts the magnetic metals Cr, Fe and Co too low in energy beside many of their compounds, so one that has been made can seem unstable, most of all where that element is among its competing phases.", "r²SCAN can give a metal moments that are too large, or that the real one lacks, and can choose the wrong order."], "caution": "Some of these results are doubtful; see the notes after them.", "values": {"curie_temperature_K": null, "mean_field_temperature_K": 939, "curie_weiss_temperature_K": 936, "model_keeps_the_order": false, "magnon_bandwidth_meV": null, "mean_spins_with_what_they_induce_μB": {"Co": 1.23}, "chief_couplings": [{"pair": "Co–Co", "distance_Å": 2.46, "neighbours": 4, "J_meV": 63.9}, {"pair": "Co–Co", "distance_Å": 4.26, "neighbours": 4, "J_meV": 0.8}, {"pair": "Co–Co", "distance_Å": 4.92, "neighbours": 4, "J_meV": -5.1}, {"pair": "Co–Co", "distance_Å": 4.92, "neighbours": 2, "J_meV": 0.3}, {"pair": "Co–Co", "distance_Å": 5.09, "neighbours": 2, "J_meV": 8.7}, {"pair": "Co–Co", "distance_Å": 5.09, "neighbours": 4, "J_meV": 0.7}, {"pair": "Co–Co", "distance_Å": 5.65, "neighbours": 8, "J_meV": 0.8}, {"pair": "Co–Co", "distance_Å": 6.63, "neighbours": 8, "J_meV": -0.9}]}, "structure": {"cell": {"a": 4.916, "c": 12.667}, "sites": [["Zr", "6c", 0, 0, 0.3832], ["Co", "9d", 0.5, 0, 0.5], ["Zn", "3a", 0, 0, 0]], "relaxed_in": "r²SCAN", "starting_structure": "a calculated one from the Alexandria database"}, "ground_state": {"method": "r²SCAN", "program": "dft", "energy_above_hull_meV_per_atom": 62, "magnetic_order": "ferromagnetic"}, "notes_on_the_results": {"notes": ["In this calculation it is a metal. The moment on Zr (0.41 μB) counts as induced, and not as a spin. Induced moments are by Hirshfeld's partitioning.", "All of one atom's couplings add up to: Co +242 meV. The model fades them out between 12 and 24 Å, and each sum is of the faded ones, though the chief couplings are given whole.", "Cooled in UppASD, the model ends in a spiral with a period of about 34 Å, 0.53 meV per spin below this order. That gain is 0.4% of the cooled state's energy. In that state the Co–Co pairs at 5.09 Å that are parallel in this order have a mean cosine of +0.71, and the Co–Co pairs at 9.24 Å that are parallel in this order have a mean cosine of 0.00.", "In a classical Monte Carlo (UppASD) the cooled state orders at 421 K, against 939 K in mean field. Since that state isn't the collinear order that was calculated, only the mean-field figure, which is nearly the same for both, is given as a value.", "The response is on a k-mesh of 1,024 points, with a smearing of 0.1 eV.", "A metal's distant couplings converge slowly. In our test on 142 metals of up to 16 atoms, by the force theorem, a k-mesh 1.5 times as fine, with the couplings faded out by 36 Å, changed the mean-field temperature by a median 1%. It changed those stiffnesses and magnon speeds that we would give as values by a median 3%, and one in ten by over 14%, and it reversed the order's stability against small turns in 9 of the metals."]}, "run_times": {"this_property": ["r²SCAN single point (6 atoms, 196 k-points, spin-polarised, light settings): 7 s on 4 vCPUs (AMD EPYC).", "r²SCAN single point with exchange couplings (6 atoms, 1,024 k-points, spin-polarised): 7.3 min on 4 vCPUs (Intel Xeon).", "UppASD, classical Heisenberg Monte Carlo temperature scan with the model's ground state (3 spins and 2,973 couplings per cell, supercells of some thousands of spins): 6.3 min on 4 vCPUs (AMD EPYC).", "Together these used 55 vCPU-minutes."]}}